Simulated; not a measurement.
{"formula": "FeGeOTe", "space_group": "P4/nmm", "property": "relaxed structure and formation energy", "method": {"name": "r²SCAN", "program": "dft", "known_error": "On magnetic metals in our tests, it missed measured formation enthalpies by 0.08 eV per atom and volumes by 2% on average. Its competing phases and elements may have used any of our builds. Put on one zero, their energies agreed within 0.13 meV per atom in nine of ten, but about one magnetic run in fifty ended in another state."}, "notes": ["A learned potential took the relaxation's first steps, and DFT finished it. No distortion of lower symmetry was looked for, except any that an order of spins or orbitals brings, so the crystal may be unstable against one.", "The values with spin–orbit coupling rest on a further run, with no atom moved and the spins started along c. All the others leave it out.", "The hull is built from a list of measured and predicted phases of these elements, in the same method. Most of those were relaxed by a learned potential and then loosely by DFT, which in a few left the potential's cell as it was.", "In our tests the cohesive energies of 22 transition metals missed by 0.4 eV per atom on average, and a compound carries its elements' errors in proportion.", "The states at the Fermi level are averaged over about 0.1 eV.", "r²SCAN can give a metal moments that are too large, or that the real one lacks, and can choose the wrong order."], "caution": "Some of these results are doubtful; see the notes after them.", "structure": {"origin_choice": 2, "cell": {"a": 4.087, "c": 8.754}, "sites": [["Fe", "2c", 0.25, 0.25, 0.0095], ["Ge", "2c", 0.25, 0.25, 0.3349], ["O", "2a", 0.75, 0.25, 0], ["Te", "2c", 0.25, 0.25, 0.657]], "relaxed_in": "r²SCAN", "before_relaxation": {"source": "a calculated one from the Open Quantum Materials Database", "space_group": "P4/nmm", "origin_choice": 2, "cell": {"a": 4.142, "c": 9.017}, "sites": [["Fe", "2c", 0.25, 0.25, 0.0078], ["Ge", "2c", 0.25, 0.25, 0.3471], ["O", "2a", 0.75, 0.25, 0], ["Te", "2c", 0.25, 0.25, 0.651]]}}, "values": {"formation_energy_eV_per_atom": -0.541, "energy_above_hull_meV_per_atom": 217, "cohesive_energy_eV_per_atom": 3.96, "band_gap_eV": 0.0, "states_at_fermi_level_per_eV_per_atom": 0.25, "unenhanced_sommerfeld_coefficient_mJ_per_K2_per_mol_of_atoms": 0.58, "density_g_per_cm3": 6.18, "volume_Å3_per_atom": 18.28, "magnetic_order": "antiferromagnetic", "kind_of_order_is_decided_in_this_method": true, "net_moment_μB_per_formula_unit": 0.0, "formation_energy_with_spin_orbit_eV_per_atom": -0.537, "band_gap_with_spin_orbit_eV": 0.0, "states_at_fermi_level_with_spin_orbit_per_eV_per_atom": 0.25, "dimensions_of_bonding": 3, "is_polar": false, "nearest_neighbours_Å": {"Fe–O": 2.05, "Ge–Te": 2.82}, "neighbours": {"Fe": "4 O at 2.05 Å, 1 Ge at 2.85 Å, 4 Fe at 2.89 Å and 1 Te at 3.09 Å", "Ge": "5 Te (1 at 2.82 and 4 at 2.89 Å) and 1 Fe at 2.85 Å", "O": "4 Fe at 2.05 Å", "Te": "5 Ge (1 at 2.82 and 4 at 2.89 Å) and 1 Fe at 3.09 Å"}, "lowest_mixture_of_other_formulas": [{"formula": "Fe3O4", "space_group": "Fd-3m", "share_of_atoms": 0.438, "formation_energy_eV_per_atom": -1.639, "structure_is_from": "the Materials Project"}, {"formula": "GeTe", "space_group": "R-3m", "share_of_atoms": 0.375, "formation_energy_eV_per_atom": -0.066, "structure_is_from": "Alexandria"}, {"formula": "FeTe", "space_group": "Cmme", "share_of_atoms": 0.125, "formation_energy_eV_per_atom": -0.134, "structure_is_from": "the Materials Project"}, {"formula": "Ge", "share_of_atoms": 0.062}], "energy_above_that_mixture_meV_per_atom": 217}, "notes_on_the_results": {"notes": ["Through its 4 O and 1 Te, Fe shares edges with 4 Fe, and corners with 4 Fe (Fe–O–Fe 175°) and 5 Ge. Through its 5 Te, Ge shares edges with 8 Ge, and corners with 5 Fe and 4 Ge (Ge–Te–Ge 177°).", "The formation energy is relative to ferromagnetic bcc Fe, diamond Ge, O₂ molecules and trigonal Te.", "Another structure of this formula, one from OQMD in space group P2_12_12_1, lies 12 meV per atom above the crystal.", "In its magnetic order, a distortion shifts atoms by up to 0.01 Å, which is averaged out in the structure that is given.", "Its electrons could fill whole bands, but these overlap the next by at least 0.92 eV."]}, "run_times": {"relaxation_and_ground_state": ["The learned potential PET-OMat, first guess at the structure, which DFT may not use (8 atoms): 10 s on 4 vCPUs (AMD EPYC).", "r²SCAN single point, 10 runs (8 atoms): from 8 s (64 k-points, spin-polarised) to 25 s (576 k-points, spin-polarised) on 4 vCPUs (AMD EPYC), summing to 2.6 min.", "r²SCAN single point, 12 runs (spin-polarised): from 9 s (16 atoms, 196 k-points, light settings) to 38 s (32 atoms, 144 k-points) on 16 vCPUs (AMD EPYC), summing to 3.9 min.", "r²SCAN relaxation, 7 runs (spin-polarised): from 14 s (8 atoms, 294 k-points, 5 steps) to 59 s (32 atoms, 80 k-points, 5 steps) on 16 vCPUs (AMD EPYC), summing to 4.1 min.", "r²SCAN single point with band energies (32 atoms, 144 k-points, bands at 104 k-points, spin-polarised): 83 s on 16 vCPUs (AMD EPYC).", "r²SCAN single point with density of states (32 atoms, 32 k-points, 256-point k-mesh for the density of states, spin-polarised): 42 s on 16 vCPUs (AMD EPYC).", "r²SCAN+SOC single point with density of states (32 atoms, 32 k-points, 256-point k-mesh for the density of states): 2.9 min on 16 vCPUs (AMD EPYC).", "Together these used 3.6 vCPU-hours."]}}